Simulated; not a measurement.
{"formula": "Mg14NiCoO16", "space_group": "Pmmm", "property": "band gap", "method": {"name": "HSE06, without phonons or spin–orbit coupling", "program": "dft", "known_error": "In our tests on 44 magnetic insulators of 3d metals, HSE06 missed the measured gap, mostly an edge of absorption, by 0.7 eV on average, and was usually too wide."}, "notes": ["Excitations within a partly filled d shell can absorb light far below this gap.", "The remaining notes are on the crystal's structure and ground state.", "r²SCAN+U can choose the wrong magnetic order, or give one to a crystal that really has none."], "structure": {"cell": {"a": 4.206, "b": 8.414, "c": 8.41}, "sites": [["Mg", "1a", 0, 0, 0], ["Mg", "1e", 0, 0.5, 0], ["Mg", "2o", 0.5, 0.2499, 0], ["Mg", "2p", 0.5, 0.249, 0.5], ["Mg", "2s", 0.5, 0, 0.2513], ["Mg", "2t", 0.5, 0.5, 0.2504], ["Mg", "4u", 0, 0.2495, 0.2509], ["Ni", "1c", 0, 0, 0.5], ["Co", "1g", 0, 0.5, 0.5], ["O", "1b", 0.5, 0, 0], ["O", "1d", 0.5, 0, 0.5], ["O", "1f", 0.5, 0.5, 0], ["O", "1h", 0.5, 0.5, 0.5], ["O", "2m", 0, 0.2496, 0], ["O", "2n", 0, 0.2481, 0.5], ["O", "2q", 0, 0, 0.249], ["O", "2r", 0, 0.5, 0.2474], ["O", "4v", 0.5, 0.25, 0.2508]], "relaxed_in": "r²SCAN+U (U = 2.4 eV on Ni and 2.3 eV on Co)", "starting_structure": "a calculated one from the Materials Project"}, "values": {"band_gap_eV": 4.62, "gap_type": null, "least_direct_gap_eV": null, "sizes_of_the_largest_moments_within_atomic_spheres_μB": {"Co": 2.59, "Ni": 1.68}}, "ground_state": {"method": "r²SCAN+U", "program": "dft", "energy_above_hull_meV_per_atom": 0, "band_gap_eV": 3.5, "magnetic_order": "antiferromagnetic"}, "notes_on_the_results": {"notes": ["Whether the gap is direct is left open, since the calculated cell, of 64 atoms, is nearly 32 copies of a smaller one, whose bands it folds together."]}, "run_times": {"this_property": ["HSE06 single point with band energies (64 atoms, 12 k-points, bands at 6 k-points, spin-polarised): 2.8 min on 32 vCPUs (AMD EPYC)."]}}